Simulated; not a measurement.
{"formula": "BiInTa2O8", "space_group": "P-1", "property": "lattice thermal conductivity", "of": {"temperature_K": 600}, "method": {"name": "the phonons' Boltzmann equation with three-phonon, four-phonon and isotope scattering, and wave-like tunnelling between branches, on forces from r²SCAN", "program": "The DFT code, phono3py 4.13 and FourPhonon 1.3, with our own scripts for the force constants", "known_error": "In our test of r²SCAN near 300 K on 7 crystals with such strongly damped phonons, it was typically a factor of 1.4 from the measured value, and mostly too low."}, "notes": ["The crystal is taken as perfectly ordered, and any mixing of its elements on one kind of site, as in a solid solution, would usually lower the conductivity, and greatly if their masses differ widely.", "The conductivity is a mean over directions, for the perfect lattice as it is at 0 K, whether or not that survives to this temperature.", "The force constants were fitted to the forces in 142 randomly displaced supercells, with Born charges found by perturbation theory with r²SCAN.", "The strongest bonds set the cubic forces' share, which says little of a loosely held atom.", "The carriers' medians are weighted by the heat that each mode carries, and that of the free path needn't be the product of the other two. These medians follow whichever modes still carry the heat, so more scattering can raise them.", "Branches are counted from the lowest at each wavevector.", "The phonons' mesh has 225 wavevectors, and a listed mode's share of the heat is that of all its equivalent wavevectors together. The modes nearest Γ also stand for the longer waves that the mesh misses, so their shares, and those of the lowest frequencies, depend on the mesh. The four-phonon rates are sampled at random, so the lifetime and share of a mode that is scattered mostly that way can be far off.", "Tunnelling between branches is in the conductivity, and is left out of the shares of the heat and of the medians.", "An element's sites are numbered in the order in which the structure lists them.", "Wavevectors q are in the reciprocal axes of the conventional cell.", "The vibrations are calculated without spin–orbit coupling, which can shift them with such heavy atoms.", "The remaining notes are on the crystal's structure and ground state.", "With spin–orbit coupling a gap in r²SCAN is usually too narrow, so it needn't be nearer the real one than the gap without."], "caution": "Some of these results are doubtful; see the notes after them.", "structure": {"cell": {"a": 5.368, "b": 7.6, "c": 7.643, "alpha": 100.68, "beta": 91.41, "gamma": 91.85}, "sites": [["Bi", "2i", 0.2477, 0.12, 0.3693], ["In", "2i", 0.2186, 0.1818, 0.8665], ["Ta", "2i", 0.2519, 0.6791, 0.8255], ["Ta", "2i", 0.2788, 0.654, 0.3196], ["O", "2i", 0.0241, 0.8347, 0.3746], ["O", "2i", 0.0694, 0.4429, 0.2918], ["O", "2i", 0.0891, 0.906, 0.8213], ["O", "2i", 0.1317, 0.6782, 0.0596], ["O", "2i", 0.3647, 0.6714, 0.5643], ["O", "2i", 0.4114, 0.4376, 0.8009], ["O", "2i", 0.4313, 0.199, 0.1037], ["O", "2i", 0.4912, 0.8877, 0.3154]], "relaxed_in": "r²SCAN", "starting_structure": "a calculated one from the Alexandria database"}, "values": {"conductivity_W_per_m_K": 1.6, "conductivity_by_axis_W_per_m_K": {"a": 1.6, "b": 1.5, "c": 1.5}, "principal_conductivities_W_per_m_K": [1.5, 1.5, 1.7], "isotopically_pure_conductivity_W_per_m_K": 1.6, "conductivity_in_100_nm_grains_W_per_m_K": 1.5, "conductivity_by_axis_within_one_100_nm_grain_W_per_m_K": {"a": 1.5, "b": 1.4, "c": 1.5}, "frequency_below_which_heat_is_carried_in_100_nm_grains_cm-1": {"50%": 68, "90%": 438}, "percent_of_heat_by_the_lowest_three_branches_in_100_nm_grains": 48, "lattice_thermal_diffusivity_mm2_per_s": 0.52, "isochoric_heat_capacity_MJ_per_m3_K": 3.02, "heat_carriers": {"median_free_path_nm": 2.6, "median_speed_km_per_s": 2.2, "median_lifetime_ps": 1.7, "percent_of_heat_capacity_that_carries_half_the_heat": 1.1}, "frequency_below_which_heat_is_carried_cm-1": {"50%": 56, "90%": 408}, "percent_of_heat_by_frequency_cm-1": {"0 to 100": 63, "100 to 200": 16, "200 to 300": 7, "300 to 400": 4, "400 to 500": 3, "500 to 600": 3, "over 600": 4}, "percent_of_heat_by_branch": {"1": 20, "2": 20, "3": 13, "4": 3, "5": 1, "6": 1, "7 to 72": 42}, "modes_that_carry_the_most_heat": [{"branch": 3, "at": "q = (1/9, 0, 0)", "equivalent_wavevectors": 2, "frequency_cm-1": 38, "speed_km_per_s": 5.2, "lifetime_ps": 6.0, "percent_of_heat": 3.9}, {"branch": 3, "at": "q = (0, 1/5, 0)", "equivalent_wavevectors": 2, "frequency_cm-1": 44, "speed_km_per_s": 4.5, "lifetime_ps": 5.3, "percent_of_heat": 3.6}, {"branch": 1, "at": "q = (0, 1/5, 0)", "equivalent_wavevectors": 2, "frequency_cm-1": 21, "speed_km_per_s": 2.3, "lifetime_ps": 18, "percent_of_heat": 3.1}, {"branch": 1, "at": "q = (0, 0, 1/5)", "equivalent_wavevectors": 2, "frequency_cm-1": 21, "speed_km_per_s": 2.3, "lifetime_ps": 17, "percent_of_heat": 3.0}, {"branch": 1, "at": "q = (1/9, 0, 0)", "equivalent_wavevectors": 2, "frequency_cm-1": 19, "speed_km_per_s": 2.8, "lifetime_ps": 13, "percent_of_heat": 2.5}, {"branch": 2, "at": "q = (1/9, 0, 0)", "equivalent_wavevectors": 2, "frequency_cm-1": 20, "speed_km_per_s": 2.9, "lifetime_ps": 11, "percent_of_heat": 2.2}, {"branch": 2, "at": "q = (0, 1/5, 0)", "equivalent_wavevectors": 2, "frequency_cm-1": 27, "speed_km_per_s": 2.9, "lifetime_ps": 7.4, "percent_of_heat": 2.1}, {"branch": 2, "at": "q = (0, 0, 1/5)", "equivalent_wavevectors": 2, "frequency_cm-1": 25, "speed_km_per_s": 2.6, "lifetime_ps": 7.5, "percent_of_heat": 1.8}], "heat_capacity_weighted_anharmonic_linewidth_percent_of_frequency": 7.8, "cubic_forces_at_classical_thermal_displacements_percent_of_harmonic": 20, "four_phonon_percent_of_heat_carrying_phonons_scattering": 22, "tunnelling_percent_of_conductivity": 54}, "ground_state": {"method": "r²SCAN", "program": "dft", "energy_above_hull_meV_per_atom": 29, "magnetic_order": "none"}, "notes_on_the_results": {"notes": ["The direction of the lowest principal value lies 38° from c.", "The conductivity would be 15% higher without four-phonon scattering, and unchanged in the relaxation-time approximation.", "Our own correction for the longest sound waves, which phono3py's mesh samples poorly, gives 7% of the conductivity.", "The grains' walls are taken to scatter every phonon. The conductivity in grains includes 0.84 W/(m K) of tunnelling, which was calculated again with the walls' scattering added to the modes' widths. The values by axis within one grain include tunnelling.", "Tunnelling isn't calculated again for the mean values without four-phonon scattering and with one isotope of each element, but is held at 0.84 W/(m K).", "By the fitted force constants, the lowest optical mode at Γ is 53 cm⁻¹, with 55% of its kinetic energy on Bi and 35% on Ta (19% on Ta1 and 15% on Ta2); and the lowest mode of the waves that double the cell, at q = (0, 0, 1/2), is 42 cm⁻¹, moving the atoms mostly along b, with 45% of its kinetic energy on Ta (23% on Ta2 and 22% on Ta1), 30% on Bi, 14% on In and 11% on O. A mode can be low because its atoms are heavy, so these shares needn't show which atom is held most loosely.", "At 600 K its phonons are strongly damped. Heat then also shifts their frequencies, which is left out, and can change the value by a third or more.", "A separate calculation of its harmonic spectrum, by frozen waves, found no imaginary mode at its own wavevectors.", "The remaining notes are on the crystal's structure and ground state.", "Without spin–orbit coupling, a wide gap in r²SCAN of an oxide of Bi is typically within about 10% of the measured edge of absorption."]}, "run_times": {"this_property": ["Drawing of randomly displaced supercells: 6 s on 4 vCPUs (AMD EPYC).", "r²SCAN single point, 142 runs: from 7 s (72 atoms, 4 k-points) to 71 s (120 atoms, 2×2×2 k-mesh) on 16 vCPUs, summing to 46 min.", "r²SCAN single point, 4 runs (96 atoms, 2 k-points): 24 to 29 s each on 4 vCPUs (Intel Xeon), summing to 1.8 min.", "r²SCAN DFPT permittivity and Born charges with their ground state (24 atoms, 36 k-points, further k-points of its own for the field's response): 18 s on 16 vCPUs (AMD EPYC).", "phono3py and FourPhonon, phonon Boltzmann transport with three-phonon scattering and randomly sampled four-phonon processes, after a fit of force constants to given forces (24 atoms, 225 three-phonon q-points): 20 min on 16 vCPUs (Intel Xeon).", "Together these used 18 vCPU-hours."]}}